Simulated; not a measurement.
{"formula": "Ce3Os", "space_group": "Pnma", "property": "relaxed structure and formation energy", "method": {"name": "r²SCAN", "program": "our DFT code", "known_error": "On alloys and other crystals with few anions or none in our tests, it missed measured formation enthalpies by 0.05 eV per atom and volumes by 1.5% on average."}, "notes": ["A learned potential took the relaxation's first steps, and DFT finished it. No distortion of lower symmetry was looked for, except any that an order of spins or orbitals brings, so the crystal may be unstable against one.", "The values with spin–orbit coupling rest on a further run, with no atom moved and the spins started along c. All the others leave it out. In our tests on six compounds, our DFT code and VASP differed by 0.01 eV per atom on average in the coupling's effect on the formation energy.", "The hull is built from a list of measured and predicted phases of these elements, in the same method. Most of those were relaxed by a learned potential and then loosely by DFT, which in a few left the potential's cell as it was.", "In our tests the cohesive energies of 22 transition metals missed by 0.4 eV per atom on average, and a compound carries its elements' errors in proportion.", "The states at the Fermi level are averaged over about 0.1 eV.", "A label such as Ce1 counts that element's sites, in the structure's order.", "The formation energy is relative to fcc Ce and hcp Os.", "Our list of phases has no other structure of this formula, so none was compared.", "r²SCAN leaves the 4f electron of trivalent Ce at the Fermi level, which can make an insulator a metal. A partly filled 4f shell has several states in r²SCAN, and a calculation can end in one that is up to 0.1 eV per atom above the lowest.", "r²SCAN can give a metal moments that are too large, or that the real one lacks, and can choose the wrong order.", "The moment on Ce is the spin alone, without the orbital moment, which opposes the spin and is usually larger."], "structure": {"cell": {"a": 7.2, "b": 9.82, "c": 6.395}, "sites": [["Ce", "4c", 0.0573, 0.25, 0.1373], ["Ce", "8d", 0.165, 0.0654, 0.6613], ["Os", "4c", 0.374, 0.25, 0.9549]], "relaxed_in": "r²SCAN", "before_relaxation": {"source": "a calculated one from the Materials Project", "space_group": "Pnma", "cell": {"a": 7.074, "b": 9.689, "c": 6.174}, "sites": [["Ce", "4c", 0.037, 0.25, 0.1457], ["Ce", "8d", 0.1687, 0.0593, 0.6541], ["Os", "4c", 0.3729, 0.25, 0.9252]]}}, "values": {"formation_energy_eV_per_atom": -0.14, "energy_above_hull_meV_per_atom": 16, "cohesive_energy_eV_per_atom": 5.15, "band_gap_eV": 0.0, "states_at_fermi_level_per_eV_per_atom": 1.74, "unenhanced_sommerfeld_coefficient_mJ_per_K2_per_mol_of_atoms": 4.1, "density_g_per_cm3": 8.97, "volume_Å3_per_atom": 28.26, "magnetic_order": "ferromagnetic", "kind_of_order_is_decided_in_this_method": true, "net_moment_μB_per_formula_unit": 3.52, "formation_energy_with_spin_orbit_eV_per_atom": -0.127, "band_gap_with_spin_orbit_eV": 0.0, "states_at_fermi_level_with_spin_orbit_per_eV_per_atom": 1.87, "dimensions_of_bonding": 3, "is_polar": false, "nearest_neighbours_Å": {"Ce–Os": 2.56}, "neighbours": {"Ce1": "2 Os at 2.56 and 2.92 Å (144° apart) and 12 Ce at 3.63 to 3.89 Å", "Ce2": "3 Os (1 at 2.87, 1 at 3.01 and 1 at 3.38 Å, the nearest two 98° apart) and 11 Ce at 3.40 to 3.89 Å", "Os": "8 Ce (1 at 2.56, 5 at 2.87 to 3.01 and 2 at 3.38 Å)"}, "lowest_mixture_of_other_formulas": [{"formula": "Ce5Os3", "space_group": "P-1", "share_of_atoms": 0.667, "formation_energy_eV_per_atom": -0.234, "structure_is_by_analogy": true}, {"formula": "Ce", "share_of_atoms": 0.333}], "energy_above_that_mixture_meV_per_atom": 16}, "notes_on_the_results": {"notes": ["The relaxed crystal is itself among the listed phases, one from the Materials Project, and the Materials Project or the COD lists a sample in its space group."]}, "run_times": {"relaxation_and_ground_state": ["Our DFT code, r²SCAN single point, 2 runs (16 atoms): 92 s (96 k-points, light settings) and 2.1 min (24 k-points, spin-polarised) on 4 vCPUs (AMD EPYC).", "Our DFT code, r²SCAN single point, 12 runs (spin-polarised): from 1.7 min (16 atoms, 96 k-points, light settings) to 13 min (32 atoms, 48 k-points, light settings) on 16 vCPUs (AMD EPYC), summing to 71 min.", "Our DFT code, r²SCAN single point (16 atoms, 192 k-points, spin-polarised): 29 min on 32 vCPUs (Intel Xeon).", "Our DFT code, r²SCAN relaxation, 3 runs (16 atoms, spin-polarised): from 5.5 min (90 k-points, 3 steps) to 2.2 h (90 k-points, 12 steps) on 16 vCPUs (AMD EPYC), summing to 2.5 h.", "Our DFT code, r²SCAN relaxation (16 atoms, 192 k-points, spin-polarised, 11 steps): 3.2 h on 32 vCPUs (AMD EPYC).", "Our DFT code, r²SCAN relaxation, with its SCF unconverged, 2 runs (16 atoms, spin-polarised): 9.9 min (90 k-points) and 12 min (192 k-points) on 16 vCPUs (AMD EPYC).", "Our DFT code, r²SCAN single point, with its SCF unconverged (16 atoms, 192 k-points, spin-polarised): 14 min on 16 vCPUs (AMD EPYC).", "Our DFT code, r²SCAN single point with band energies (16 atoms, 200 k-points, bands at 116 k-points, spin-polarised): 12 min on 16 vCPUs (AMD EPYC).", "Our DFT code, r²SCAN single point with density of states (16 atoms, 54 k-points, 432-point k-mesh for the density of states, spin-polarised): 3.4 min on 16 vCPUs (AMD EPYC).", "Our DFT code, r²SCAN+SOC single point with density of states (16 atoms, 54 k-points, 432-point k-mesh for the density of states): 39 min on 16 vCPUs (AMD EPYC).", "Together these used 202 vCPU-hours."]}}